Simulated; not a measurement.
{"formula": "AgBO2", "space_group": "I-42d", "property": "Raman spectrum", "method": {"name": "harmonic modes at Γ, from force constants, Born charges and Raman tensors by perturbation theory in r²SCAN, with Placzek's formula for a powder's areas at 532 nm and 300 K, off resonance", "program": "The DFT code, with our own scripts for the modes, their symmetries and their areas", "known_error": "In our tests on 40 insulators, half of 110 measured Raman lines were met within 1.4%, and nine in ten within 7%; the line of largest area was the one that is measured strongest in 8 of 10 crystals (whose spectra we took from memory), and no efficiency was set against a measured one."}, "notes": ["Strongest means of largest area. Widths aren't calculated, and a narrow line may stand taller.", "Only a few kinds of bond are examined in naming a mode's motion, so it may also stretch others.", "The remaining notes are on the crystal's structure and ground state.", "r²SCAN puts Cu's and Ag's filled d levels too high, so such a compound's gap is typically 0.8 to 1.5 eV too narrow, and can close."], "caution": "Some of these results are doubtful; see the notes after them.", "structure": {"cell": {"a": 4.671, "c": 6.761}, "sites": [["Ag", "4a", 0, 0, 0], ["B", "4b", 0, 0, 0.5], ["O", "8d", 0.4108, 0.25, 0.125]], "relaxed_in": "r²SCAN", "starting_structure": "a guess, made by putting other elements into a known structure and scaling its cell"}, "values": {"lines_allowed_by_symmetry": 13, "strongest_line_cm-1": 428, "strongest_line_percent_of_area": 49, "strongest_line_efficiency_1e-9_per_cm_per_sr": 45, "total_efficiency_1e-9_per_cm_per_sr": 90, "lines": [{"frequency_cm-1": 108, "symmetry": "E", "area_percent_of_strongest": 3, "kinetic_energy_and_motion": "Ag 88%"}, {"frequency_cm-1": 120, "symmetry": "B1", "area_percent_of_strongest": 13, "kinetic_energy_and_motion": "Ag 100%"}, {"frequency_cm-1": 158, "symmetry": "B2", "area_percent_of_strongest": 32, "kinetic_energy_and_motion": "O 56%, Ag 28%, B 15%"}, {"frequency_cm-1": 197, "symmetry": "E", "area_percent_of_strongest": 19, "kinetic_energy_and_motion": "O 57%, Ag 28%, B 15%"}, {"frequency_cm-1": 262, "symmetry": "E", "area_percent_of_strongest": 3, "kinetic_energy_and_motion": "O 86%"}, {"frequency_cm-1": 428, "symmetry": "A1", "area_percent_of_strongest": 100, "kinetic_energy_and_motion": "O 100%"}, {"frequency_cm-1": 538, "symmetry": "B1", "area_percent_of_strongest": 8, "kinetic_energy_and_motion": "O 98%"}, {"frequency_cm-1": 570, "symmetry": "B2", "area_percent_of_strongest": "<1", "kinetic_energy_and_motion": "B 50%, O 50%"}, {"frequency_cm-1": 641, "symmetry": "E", "area_percent_of_strongest": "<1", "kinetic_energy_and_motion": "B 60%, O 40%"}, {"frequency_cm-1": 731, "symmetry": "B2", "area_percent_of_strongest": "<1", "kinetic_energy_and_motion": "O 73%, B 27%; stretches B–O"}, {"frequency_cm-1": 738, "symmetry": "E", "area_percent_of_strongest": 2, "kinetic_energy_and_motion": "O 75%, B 25%; stretches B–O"}, {"frequency_cm-1": 835, "symmetry": "B1", "area_percent_of_strongest": 23, "kinetic_energy_and_motion": "B 99%; stretches B–O"}, {"frequency_cm-1": 843, "symmetry": "E", "area_percent_of_strongest": "<1", "kinetic_energy_and_motion": "B 92%; stretches B–O"}], "optical_modes_by_where_symmetry_allows_them": {"Raman": "A1 + 3B1", "Raman and infrared": "3B2 + 6E", "neither Raman nor infrared": "2A2"}, "mean_electronic_permittivity": 4.31}, "ground_state": {"method": "r²SCAN", "program": "dft", "energy_above_hull_meV_per_atom": 133, "magnetic_order": "none"}, "notes_on_the_results": {"notes": ["In the vibration at 428 cm⁻¹, with the largest move of an atom taken as 0.1 Å, the first-order changes of length include +0.03 Å for B–O (1.50 Å long) and −0.08 to +0.01 Å for Ag–O (2.40 to 2.82 Å long, and changing most at 2.40).", "With a least direct gap of only 2.11 eV in r²SCAN, the Raman strengths are rough, and in our test a gap of 1.2 eV gave ZnO the wrong strongest line. They grow fast as a gap narrows, so any error in the gap shows in them, and a laser of 2.33 eV that is near the real gap, or above it, gives other strengths, by resonance.", "Polar modes are given at their transverse frequencies, with only the Raman area that is scattered within about 15 cm⁻¹ of those. Their longitudinal and oblique waves scatter at other frequencies, up to 999 cm⁻¹, and are left out of the lines, the total and the shares.", "A separate calculation of its harmonic spectrum, by frozen waves, found no imaginary mode at its own wavevectors.", "The remaining notes are on the crystal's structure and ground state.", "The crystal's relaxation moved far from the starting structure.", "Another structure of this formula, one from the Materials Project in space group Pbcn, lies 133 meV per atom below the crystal."]}, "run_times": {"this_property": ["r²SCAN DFPT Γ-point phonons, permittivity and Born charges with their ground state (8 atoms, 200 k-points, further k-points of its own for the field's response): 23 s on 16 vCPUs (AMD EPYC).", "r²SCAN DFPT Raman tensors and χ⁽²⁾ with their ground state (8 atoms, 5×5×5 k-mesh, further k-points of its own for the field's response): 45 s on 16 vCPUs (AMD EPYC).", "Together these used 18 vCPU-minutes."]}}